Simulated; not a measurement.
{"formula": "Gd4PdCd", "space_group": "F-43m", "property": "magnetic moments under pressure", "method": {"name": "r²SCAN, from cells of slightly less and more volume with the shape and atoms relaxed, at 0 K", "program": "dft", "known_error": "In our tests of r²SCAN on three strongly magnetic metals, the net moment's fall with pressure was within 12% of the measured one in two of them, but three times too small in YFe₂, and in 29 crystals whose d ln m/d ln V was 1 or more, another meta-GGA found no magnetic order in half, and typically differed by a factor of two in the rest."}, "notes": ["The remaining notes are on the crystal's structure and ground state.", "r²SCAN can choose the wrong magnetic order in a metal."], "caution": "The crystal's structure or ground state is in some doubt; see the notes after the results.", "structure": {"cell": {"a": 13.836}, "sites": [["Gd", "16e", 0.1033, 0.1033, 0.1033], ["Gd", "24f", 0.3148, 0, 0], ["Gd", "24g", 0.5593, 0.25, 0.25], ["Pd", "16e", 0.8944, 0.8944, 0.8944], ["Cd", "16e", 0.3301, 0.3301, 0.3301]], "relaxed_in": "r²SCAN", "starting_structure": "a calculated one from the Open Quantum Materials Database"}, "values": {"log_moment_slope_with_log_volume": 0.09, "hydrostatic_bulk_modulus_GPa": 54.5}, "ground_state": {"method": "r²SCAN", "program": "dft", "energy_above_hull_meV_per_atom": 7, "magnetic_order": "ferrimagnetic", "kind_of_order_is_decided_in_this_method": false}, "notes_on_the_results": {"notes": ["With 2% less and more volume (steps of 0.02 in ln V), and the shape and atoms relaxed, in the same magnetic order, the pressure changes by +1.13 and −1.05 GPa, which is a bulk modulus of 54.5 GPa.", "The integral of the spin density's size, which is 5.20 μB per atom, changes by −0.17% when squeezed and by +0.17% when stretched, so d ln m/d ln V is 0.09. The net moment changes by −0.003 and +0.003 μB per formula unit.", "The remaining notes are on the crystal's structure and ground state.", "The magnetic order is undecided, since the lowest states are too close to rank with confidence. Its opposed Gd moments are equal, as in an antiferromagnet, and it counts as ferrimagnetic only because the cell that was calculated lacks the symmetry that relates their sites in the structure that is given.", "In its magnetic order, a distortion strains the crystal by up to 0.6% and shifts atoms by up to 0.06 Å, which is averaged out in the structure that is given."]}, "run_times": {"this_property": ["r²SCAN relaxation in a fixed cell, 7 runs (24 atoms, 5×5×5 k-mesh, spin-polarised): from 4.3 min (3 steps) to 25 min (4 steps) on 16 vCPUs, summing to 87 min."]}}